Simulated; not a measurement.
{"formula": "La3Co2Sn7", "space_group": "Cmmm", "property": "magnetic ordering temperature, exchange couplings and magnons", "method": {"name": "r²SCAN linear response, with a classical Monte Carlo", "program": "The DFT code and UppASD 6.0.2"}, "notes": ["The spins are turned slightly, with all the electrons free to relax, and the energy is mapped on E = −Σ J e·e over pairs of unit vectors, so a positive J favours parallel spins.", "The Curie–Weiss temperature is much rougher than an ordering temperature, and can have the wrong sign where couplings compete.", "A coupling's neighbours are the number of such pairs that an atom of its first site has, on average.", "The values leave out spin–orbit coupling.", "The remaining notes are on the crystal's structure and ground state.", "r²SCAN puts the magnetic metals Cr, Fe and Co too low in energy beside many of their compounds, so one that has been made can seem unstable, most of all where that element is among its competing phases."], "caution": "Some of these results are doubtful; see the notes after them.", "structure": {"cell": {"a": 4.62, "b": 27.692, "c": 4.639}, "sites": [["La", "2a", 0, 0, 0], ["La", "4j", 0, 0.3153, 0.5], ["Co", "4i", 0, 0.1272, 0], ["Sn", "2c", 0.5, 0, 0.5], ["Sn", "4i", 0, 0.2174, 0], ["Sn", "4i", 0, 0.4094, 0], ["Sn", "4j", 0, 0.0907, 0.5]], "relaxed_in": "r²SCAN", "starting_structure": "a measured one from the Crystallography Open Database"}, "values": {"curie_temperature_K": 74, "mean_field_temperature_K": 89, "curie_weiss_temperature_K": 89, "model_keeps_the_order": true, "magnon_bandwidth_meV": 111, "mean_spins_with_what_they_induce_μB": {"Co": 0.72}, "chief_couplings": [{"pair": "Co–Co", "distance_Å": 4.62, "neighbours": 2, "J_meV": 0.64}, {"pair": "Co–Co", "distance_Å": 4.64, "neighbours": 2, "J_meV": 0.79}, {"pair": "Co–Co", "distance_Å": 7.04, "neighbours": 1, "J_meV": -1.04}, {"pair": "Co–Co", "distance_Å": 7.19, "neighbours": 2, "J_meV": 2.03}, {"pair": "Co–Co", "distance_Å": 8.43, "neighbours": 2, "J_meV": 3.06}, {"pair": "Co–Co", "distance_Å": 8.43, "neighbours": 2, "J_meV": 1.98}, {"pair": "Co–Co", "distance_Å": 9.62, "neighbours": 4, "J_meV": 2.1}, {"pair": "Co–Co", "distance_Å": 11.62, "neighbours": 2, "J_meV": -0.65}]}, "ground_state": {"method": "r²SCAN", "program": "dft", "energy_above_hull_meV_per_atom": 4, "magnetic_order": "ferromagnetic"}, "notes_on_the_results": {"notes": ["In this calculation it is a metal.", "All of one atom's couplings add up to: Co +23.0 meV. The model fades them out between 12 and 24 Å, and each sum is of the faded ones, though the chief couplings are given whole.", "In the model this order is stable against every small turn, so no spiral, canting or other order lies lower.", "Moments this small change their size as they turn, which the model leaves out, so the temperatures may be wrong by a factor of two or more.", "The magnons are from linear spin-wave theory without anisotropy, and the stiffness D of ħω = Dq² is 702 meV Å², the geometric mean of three principal values that run from 540 to 850. That is an exchange stiffness A of 1.4 pJ/m. But the long waves depend too much on distant couplings for that to be given as a value. The higher magnons would be broadened by the electrons' spin flips. The model holds these small moments at a fixed size, so its magnons may be far off.", "The response is on a k-mesh of 432 points, with a smearing of 0.1 eV.", "A metal's distant couplings converge slowly. In our test on 142 metals of up to 16 atoms, by the force theorem, a k-mesh 1.5 times as fine, with the couplings faded out by 36 Å, changed the mean-field temperature by a median 1%. It changed those stiffnesses and magnon speeds that we would give as values by a median 3%, and one in ten by over 14%, and it reversed the order's stability against small turns in 9 of the metals.", "The remaining notes are on the crystal's structure and ground state.", "DFT often gives a metal weak moments that the real one lacks, so this one's may not be real."]}, "run_times": {"this_property": ["r²SCAN single point (12 atoms, 60 k-points, spin-polarised, light settings): 54 s on 4 vCPUs (AMD EPYC).", "r²SCAN single point with exchange couplings (12 atoms, 432 k-points, spin-polarised): 11 min on 16 vCPUs (Intel Xeon).", "UppASD, classical Heisenberg Monte Carlo temperature scan with the model's ground state and spin waves (2 spins and 390 couplings per cell, supercells of some thousands of spins): 4.5 min on 2 vCPUs (AMD EPYC).", "Together these used 3.2 vCPU-hours."]}}